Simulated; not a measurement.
{"step": "CNH2* → NH2* + C*", "face": "Ru(10-15)", "about": "Part of a network of reactions for the thermal atomic layer deposition of Ru on itself. The slab was cut from the crystal at rev-vdW-DF2's lattice (a = 2.711, c = 4.276 Å), and is 7.2 Å thick, with its lowest 50% of atoms held. It has narrow (0001) terraces, between steps of both close-packed sorts. In rev-vdW-DF2's tests of this slab with Cl, CO and an adatom, a finer k-mesh than the energies' moved an energy of adsorption by up to 0.01 eV (0.6%), a wider cell (where the site was the same) by 0.01 eV (0.6%), and more held layers by 0.13 eV (7.0%), where the percentages are of those energies' mean size.", "method": "Plane-wave PAW DFT in our DFT code. rev-vdW-DF2 made the structures and vibrations, from starts that learned potentials proposed, and r²SCAN+rVV10, optB88-vdW and RPBE are single points on those structures. optB88-vdW is close kin to rev-vdW-DF2, so their agreement shows little, and RPBE has no dispersion, so it binds large fragments too weakly. A star marks what is adsorbed. Each fragment is alone in its cell on a clean face, where a film that grows is crowded and rough. Energies are electronic, with no zero-point energy unless they say so. The slab is Ru80, with its lowest 40 atoms held, in a cell of 1.35 nm² by 22.5 Å, with a dipole correction. Its k-mesh is 2×2 shifted for structures and 3×3 for energies, which are extrapolated from a Gaussian smearing of 0.2 eV. Each energy had a search for lower electronic states. rev-vdW-DF2's also tested for a magnet, and the other methods have spin only where it found one. Wavenumbers are with the slab held still, so by the reduced mass the stretch of a bond to one of its atoms is too low, by up to about half where that atom is much the lighter. Reactants and products are each at their lowest found, and apart, from runs that aren't among those timed here. Atoms count as bonded within 1.22 times the sum of their covalent radii plus 0.1 Å, and hollows of different stacking aren't told apart.", "search": "The learned potential PET-MAD began 18 scans and 40 guesses with the bonds half made, and refined the lowest, which it also tried at 24 other places. Another learned potential climbed from 32 copies of the lowest tops. DFT tried 3 of the lowest paths, and a lower one may exist. Moves between sites and conformers are taken to be faster than the step. One calculator jumped between all these structures, which is the likely cause of any warning on its trajectory's energy.", "known_errors": ["Against 15 barriers of small molecules on Ru, Rh, Ir and NiAl, derived from measurements (three are those of functionals that match molecular beams, one of them RPBE), the mean absolute error was 0.41 eV (46% of the mean size) in rev-vdW-DF2, 0.50 (55%) in r²SCAN+rVV10, 0.35 (39%) in optB88-vdW and 0.16 (18%) in RPBE. On average rev-vdW-DF2 put the 7 from the gas 0.56 eV (77%) too low, the 5 splittings on the surface 0.29 eV (31%) too low and the 3 recombinations 0.28 eV (22%) too high. In rev-vdW-DF2, 29 differences between them of over 0.2 eV (0.87 on average) were 58% off, and 86% had the right sign. So rev-vdW-DF2 missed our pass mark (0.2 eV and 25%, with differences under 50% off and 85% right in sign). RPBE met it. Trends between faces are barely tested. No measured case had a halogen, a precursor or a large ligand, or was on Mo or a silicide.", "A random 162 steps were searched again on PET-MAD alone, about three times as hard and from another seed. In rev-vdW-DF2 its top was over 0.1 eV lower (about 14% of a typical barrier) in 24, and that much higher in 11. Only 10 of the lower ones were converged saddles that lead to the products, and those were at most 0.5 eV lower.", "As a test of the program alone, VASP made r²SCAN+rVV10 single points on the same structures for 1099 steps of smaller fragments without spin. Its barriers differed from our DFT code's by a mean 0.004 eV (0.6% of their mean size), and by at most 0.03."], "outcome": "The top is a saddle that was converged on DFT's forces, with a negative curvature along its mode. DFT relaxations from its two sides gave the structures before and after it. Those could stop at 0.05 eV/Å, so either may be a shelf and no true minimum.", "top_above_the_reactants_eV": {"rev-vdW-DF2": 1.01, "r²SCAN+rVV10": 1.02, "optB88-vdW": 0.96, "RPBE": 0.97, "range": "0.06 eV, 6% of their mean size (0.06 eV without RPBE)"}, "reaction_energy_eV": {"rev-vdW-DF2": -0.6, "r²SCAN+rVV10": -0.71, "optB88-vdW": -0.61, "RPBE": -0.72, "range": "0.12 eV, 18% of their mean size (0.11 eV without RPBE)", "signs": "agree"}, "rates": {"about": "By transition-state theory, at kT/h over the highest in free energy of the top and the two sides, with no tunnelling, diffusion or count of equivalent paths. Where two fragments meet, a constant is per site, and is to be multiplied by both coverages. The adsorbate's atoms vibrate harmonically on a rigid slab, with imaginary modes and those under 50 cm⁻¹ raised to that, which understates the entropy of what is loosely bound.", "°C": [200, 300, 400], "forward": {"rev-vdW-DF2_zero_point_change_to_the_top_eV": -0.09, "rev-vdW-DF2_prefactor_over_the_top_at_300_°C_per_s": "1.3e+13", "log10_rate_constant_per_s": {"rev-vdW-DF2": [3.2, 5.0, 6.3], "r²SCAN+rVV10": [3.2, 5.0, 6.3], "optB88-vdW": [3.8, 5.5, 6.7], "RPBE": [3.6, 5.4, 6.6], "range": [0.6, 0.5, 0.4], "range_without_RPBE": [0.6, 0.5, 0.4]}}, "backward": {"rev-vdW-DF2_zero_point_change_to_the_top_eV": -0.03, "rev-vdW-DF2_prefactor_over_the_top_at_300_°C_per_s": "5.0e+12", "log10_rate_constant_per_s": {"rev-vdW-DF2": [-4.2, -1.2, 0.9], "r²SCAN+rVV10": [-5.4, -2.2, 0.0], "optB88-vdW": [-3.7, -0.8, 1.2], "RPBE": [-5.0, -1.9, 0.3], "range": [1.7, 1.4, 1.2], "range_without_RPBE": [1.7, 1.4, 1.2]}}}, "in_rev-vdW-DF2": {"apart": {"CNH2*": "C to 4 Ru; N to 1 Ru", "C*": "C to 5 Ru", "NH2*": "N to 2 Ru"}, "along_the_path": {"before": {"eV_against_the_top_on_the_structures_mesh": -0.89, "parting_C1–N2_Å": 1.45, "bonded": "C to 3 Ru; N to 1 Ru"}, "top": {"eV_against_the_top_on_the_structures_mesh": 0.0, "parting_C1–N2_Å": 2.13, "bonded": "C to 3 Ru; N to 1 Ru"}, "after": {"eV_against_the_top_on_the_structures_mesh": -1.26, "parting_C1–N2_Å": 3.19, "bonded": "C to 3 Ru; N to 2 Ru"}}, "at_the_top": {"bonds_to_the_slab_Å": {"C1–Ru(s)": [1.96, 1.96, 1.98], "N2–Ru(s)": [2.02]}, "own_bonds_Å": {"N2–H3": 1.02, "N2–H4": 1.02}, "bader_charge_e": -0.75, "bader_charges_e": {"C1": -0.52, "N2": -0.97, "H3": 0.37, "H4": 0.38}, "work_function_eV": {"clean": 4.87, "with_it": 4.63}, "d_band_centre_of_the_bonded_atoms_when_clean_eV": -1.48, "largest_move_of_a_slab_atom_Å": 0.12, "wavenumbers_cm-1": "351i 133 385 399 481 490 506 603 624 1468 3343 3450", "structure_Å": "C1 0.00 0.00 -0.16; N2 1.22 0.92 1.33; H3 1.44 0.22 2.04; H4 0.47 1.53 1.66; Ru(s) 0.56 -1.37 -1.45; Ru(s) 0.25 1.43 -1.50; Ru(s) -1.88 -0.22 -0.65; Ru(s) 2.50 1.58 -0.09"}}, "run_times": ["a search for a fragment's poses with the learned potential PET-MAD (84 atoms): 218 s on 16 vCPUs (AMD EPYC).", "a search for a step's saddles with the learned potential PET-MAD (84 atoms): 846 s on 16 vCPUs (AMD EPYC).", "rev-vdW-DF2 search for a saddle and its ends in our DFT code, with the learned potential PET-MAD choosing the steps (84 atoms): 1,103 s on 16 vCPUs (AMD EPYC).", "rev-vdW-DF2 relaxation of a slab in our DFT code (80 atoms): 45 s on 16 vCPUs (AMD EPYC).", "rev-vdW-DF2 single point on a slab in our DFT code, with a search for lower electronic states, 3 runs (80 to 84 atoms): 29 to 1,672 s each on 16 vCPUs (AMD EPYC, Intel Xeon).", "r²SCAN+rVV10 single point on a slab in our DFT code, with a search for lower electronic states, 2 runs (80 to 84 atoms): 156 to 436 s each on 16 vCPUs (AMD EPYC, Intel Xeon).", "optB88-vdW single point on a slab in our DFT code, with a search for lower electronic states, 2 runs (80 to 84 atoms): 54 to 63 s each on 16 vCPUs (AMD EPYC).", "RPBE single point on a slab in our DFT code, with a search for lower electronic states, 2 runs (80 to 84 atoms): 37 to 52 s each on 16 vCPUs (AMD EPYC).", "searches for saddles and their ends with a learned potential, and not DFT (84 atoms): 27 s on one shared H100.", "rev-vdW-DF2 force constants of an adsorbate by finite differences in our DFT code (84 atoms): 1,751 s on 16 vCPUs (Intel Xeon)."]}